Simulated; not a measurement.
{"formula": "RbCeIn2I6", "space_group": "R3", "property": "refractive index and optical absorption", "method": {"name": "r²SCAN+U by independent particles, moved to HSE06's gap, without excitons, local fields, phonons or spin–orbit coupling", "program": "dft", "known_error": "We have no test on magnets, and in our tests on 54 other crystals with direct gaps over 1.2 eV, it missed the refractive index measured below the gap by 3% on average."}, "notes": ["In a magnet one shift for all transitions is crude, and those within an ion's own shell, which colour many such crystals, are missing. If p, d or f levels of I form a band edge, spin–orbit coupling mixes them, which can brighten a weak or forbidden transition, though not one that parity forbids, and can shrink the spread between polarisations. r²SCAN+U misplaces the f levels of Ce, so the transitions from or to them are unreliable.", "Spin–orbit coupling, which is left out, splits a partly filled f shell, and may change the gap and this spectrum markedly.", "The onsets share the error of HSE06's gap. We have no test on such magnets, and in our tests on 44 magnetic insulators of 3d metals HSE06 missed the measured gap by 0.7 eV on average.", "The remaining notes are on the crystal's structure and ground state.", "In our tests on UO₂, CeO₂ and CeF₃, the gap in r²SCAN+U was about 1 to 3 eV too narrow (against the measured gaps in Chen and Kaltsoyannis, J. Phys. Chem. C 126, 11426, 2022; Lukens et al., Chemical Science, 2023; and Itoh et al., Journal of Luminescence, 2009).", "r²SCAN+U can choose the wrong magnetic order, or give one to a crystal that really has none."], "caution": "Some of these results are doubtful; see the notes after them.", "values": {"refractive_index_at_long_wavelengths": 1.94, "electronic_permittivity": 3.75, "refractive_index_at_589_nm": 2.01, "refractive_index_at_589_nm_by_polarisation": {"across c": 2.02, "along c": 1.99}, "birefringence_at_long_wavelengths": 0.02, "birefringence_at_589_nm": 0.027, "abbe_number": 17, "onset_of_direct_absorption_at_1_per_μm_eV": 3.35, "onset_above_band_gap_eV": 0.38, "onset_of_direct_absorption_at_10_per_μm_eV": 4.52, "direct_absorption_at_589_nm_per_μm": 0, "efficiency_of_an_ideal_solar_cell_0.5_μm_thick_by_direct_absorption_percent": 1.2}, "structure": {"cell": {"a": 8.736, "c": 22.638}, "sites": [["Rb", "3a", 0, 0, 0], ["Ce", "3a", 0, 0, 0.4862], ["In", "3a", 0, 0, 0.2904], ["In", "3a", 0, 0, 0.8032], ["I", "9b", 0.0137, 0.38, 0.227], ["I", "9b", 0.0255, 0.7319, 0.3968]], "relaxed_in": "r²SCAN+U (U = 1 eV on Ce)", "starting_structure": "a calculated one from the Alexandria database"}, "ground_state": {"method": "r²SCAN+U", "program": "dft", "energy_above_hull_meV_per_atom": 39, "magnetic_order": "ferromagnetic", "kind_of_order_is_decided_in_this_method": false}, "notes_on_the_results": {"notes": ["Every transition is moved up by 1.44 eV, which makes the least direct gap 3.03 eV, as in HSE06. The band gap in HSE06 is 2.97 eV, and without a phonon or the flip of a spin nothing is absorbed between the two.", "The transition across r²SCAN+U's least direct gap, at Γ, is forbidden or nearly so: its Kane energy 2|p|²/m is under 0.01 eV. The first transition at that point whose mean Kane energy is 1 eV or more lies 1.17 eV higher.", "Direct absorption that is under 1 per μm, but can still matter in a thick piece, begins at the least direct gap of 3.03 eV.", "Some polarisation reaches 1 per μm at 3.34 eV, but from 3.79 to 4.08 eV none does, and only at 4.09 eV do they all. By axis, it is first reached at 3.34 eV across c and 4.09 eV along c. In between, the strongest absorption falls back to 0.02 per μm, at 3.51 eV.", "Up to 10 eV, the mean ε₂, smoothed by 0.1 eV, has peaks of 4.7 at 5.2 eV, 7.0 at 6.3 eV and 4.4 at 7.8 eV.", "Sunlight (AM1.5G) offers 2.0 mA/cm² above the band gap of 2.97 eV, of which a film 500 nm thick on a mirror, with no reflection at its front, absorbs 0.5 by direct transitions. With only the radiative loss of a perfect absorber with that gap, a film's efficiency would be 1.2%.", "A weaker band lies below the main absorption, and the onset at 1 per μm may be either's.", "The remaining notes are on the crystal's structure and ground state.", "The magnetic order is undecided, since the lowest states are too close to rank with confidence. The spins lie 8.7 Å or more apart and hardly couple, so they would be paramagnetic at all but the lowest temperatures."]}, "run_times": {"this_property": ["HSE06 single point with band energies (10 atoms, 16 k-points, bands at 3 k-points, spin-polarised): 6.1 min on 16 vCPUs (Intel Xeon).", "r²SCAN+U single point with independent-particle optics, 2 runs (10 atoms, 128 k-points, spin-polarised): 3.4 min (1 k-point for the optics, 37 empty bands) and 17 min (93 empty bands, k·p interpolation between the k-points) on 16 vCPUs (Intel Xeon).", "Together these used 7.0 vCPU-hours."]}}